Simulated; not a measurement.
{"formula": "NbVSb4", "space_group": "Cm", "property": "Bader charges", "method": {"name": "r²SCAN, with Bader's analysis of the density", "program": "our DFT code", "known_error": "In our tests on over 100 crystals, our DFT code's and VASP's mean charges of an element differed by 0.01 e in the median, and by about 0.3 e at most, in perchlorates, where our DFT code's match a calculation with all the electrons."}, "notes": ["Sites are numbered by element in the order of the structure's list, and are given only where an element's atoms differ by 0.05 e or more.", "A Bader charge is not an oxidation state: in a salt it's usually smaller, and in an alloy it also counts how the atoms share the space.", "Our own script averages the atoms' charges, and gives any maximum of the density on a bond between two like atoms of a non-metal or metalloid to those atoms.", "Electrons between the atoms, as in an electride, count as an atom's unless the density has a maximum there.", "The values leave out spin–orbit coupling."], "caution": "The crystal's structure or ground state is in some doubt; see the notes after the results.", "structure": {"cell": {"a": 10.166, "b": 3.645, "c": 8.241, "beta": 120.5}, "sites": [["Nb", "2a", 0, 0, 0], ["V", "2a", 0.3013, 0, 0.3797], ["Sb", "2a", 0.2962, 0, 0.7198], ["Sb", "2a", 0.5587, 0, 0.304], ["Sb", "2a", 0.7493, 0, 0.0869], ["Sb", "2a", 0.9929, 0, 0.6412]], "relaxed_in": "r²SCAN", "starting_structure": "a calculated one from the Open Quantum Materials Database"}, "values": {"mean_charges_e": {"Nb": 0.91, "V": 0.9, "Sb": -0.45}, "charges_of_unlike_sites_e": {"Sb1": -0.32, "Sb2": -0.56, "Sb3": -0.61, "Sb4": -0.32}, "mean_basin_volumes_Å3": {"Nb": 15.9, "V": 11.9, "Sb": 25.9}}, "ground_state": {"method": "r²SCAN", "program": "our DFT code", "energy_above_hull_meV_per_atom": 51, "magnetic_order": "antiferromagnetic", "kind_of_order_is_decided_in_this_method": false}, "notes_on_the_results": {"notes": ["The remaining notes are on the crystal's structure and ground state.", "The magnetic order is undecided, since the lowest states are too close to rank with confidence. Only some starts reach its moments, and DFT often gives such a metal moments that the real one lacks, so this one's may not be real."]}, "run_times": {"this_property": ["Our DFT code, r²SCAN single point with Bader charges (12 atoms, 432 k-points, spin-polarised): 4.5 min on 16 vCPUs (AMD EPYC)."]}}